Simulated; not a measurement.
{"formula": "Bi3InO6", "space_group": "R-3", "property": "point defect", "of": {"defect": "interstitial In"}, "method": {"name": "r²SCAN supercell at one k-point, searched from several starting structures in PBEsol, relaxed in VASP, given its energies by single points in our DFT code, corrected for its size, and set against HSE06's band edges", "program": "VASP 6.6.1 for the supercells' structures, with our DFT code for their energies, our DFT code for the band edges and the permittivity, and pydefect 0.10.1 for the correction", "known_error": "This sort of defect wasn't checked systematically, but donors' levels deeper than 0.1 eV were 0.4 eV from measured ones on average, and anion vacancies' 0.6 eV; formation energies were 0.5 eV off for Schottky and Frenkel pairs, nearly all in halides, and a like calculation of neutral oxygen vacancies was 0.8 eV off. All those tests but the oxygen vacancies' had VASP's energies for the supercells, and not our DFT code's. The cells weren't relaxed again in our DFT code, which would usually change the energies only slightly. A capture's relaxation and emission peak are more sensitive to that."}, "notes": ["Charges from +3 to +1 were calculated, in a supercell of 60 atoms whose images lie 10.3 Å apart. There, at one mean-value k-point, away from Γ, VASP relaxed eight defect structures with PBEsol, and then, with r²SCAN, the best at each charge that the defect held. A relaxation stops, often at its first step in the second functional, once it is predicted to gain under 4 meV more in the first or 8 meV in the second, and that gain is counted. One that runs out of steps may have up to 50 meV left. The size correction (after Kumagai and Oba) uses a static permittivity of 15 to 28 by axis.", "Each charge's spin was chosen at a k-point that splits degenerate levels, and in PBEsol unless another came close there, so a higher one may be the true one. Only its likeliest places were calculated, so a lower one may have been missed. Only the nearest neighbours are listed, so longer bonds may be left out. In such a compound of Bi, HSE06's gap may be too wide as well as too narrow, and the levels' depths err with it. The edges' error also passes into the formation energies of charged states, and of those with a shallow or localised carrier.", "The remaining notes are on the crystal's structure and ground state.", "With spin–orbit coupling a gap in r²SCAN is usually too narrow, so it needn't be nearer the real one than the gap without."], "caution": "Some of these results are doubtful; see the notes after them.", "values": {"host_band_gap_eV": 3.38, "stable_charges": [3, 1], "further_charges_may_be_stable": true, "transition_levels": [{"charges": "+3/+1", "above_valence_band_eV": 1.96, "below_conduction_band_eV": 1.43}], "formation_energy_with_fermi_level_at_valence_band_top_eV": {"+3": -2.65, "+2": -0.29, "+1": 1.26}, "formation_energy_with_fermi_level_in_mid_gap_eV": 2.42, "growth_for_these_energies": {"favours_the_defect": "most", "chemical_potentials_from_elements_at_0_K_eV": {"In": -1.42}, "in_equilibrium_with": ["the phases into which the crystal would decompose, in its place", "elemental Bi", "solid Bi₂O₃ from the Materials Project", "solid In₂O₃ from the Materials Project"]}, "opposite_growth": {"chemical_potentials_from_elements_at_0_K_eV": {"In": -2.98}, "in_equilibrium_with": ["the phases into which the crystal would decompose, in its place", "O₂ gas at 1000 K and 1 bar", "solid In₂O₃ from the Materials Project"], "adds_to_formation_energy_eV": 1.56}, "capture_of_a_carrier": {"charge_before": 2, "captures": "electron", "zero_phonon_line_eV": 1.83, "relaxation_energy_eV": 1.07, "mean_phonon_energy_meV": 23, "huang_rhys_factor": null, "classical_barrier_to_nonradiative_capture_eV": 0.14, "emission_peak_if_radiative_eV": 0.77, "emission_width_at_300_K_eV": 0.57}}, "structure": {"cell": {"a": 10.327, "c": 10.749}, "sites": [["Bi", "18f", 0.05, 0.2571, 0.2031], ["In", "3a", 0, 0, 0], ["In", "3b", 0, 0, 0.5], ["O", "18f", 0.0202, 0.1725, 0.8715], ["O", "18f", 0.0562, 0.2017, 0.3936]], "relaxed_in": "r²SCAN", "starting_structure": "a calculated one from the Alexandria database"}, "ground_state": {"method": "r²SCAN", "program": "our DFT code", "energy_above_hull_meV_per_atom": 59, "magnetic_order": "none"}, "notes_on_the_results": {"notes": ["Aligned by the mean electrostatic potential, HSE06's valence-band top lies 0.45 eV below r²SCAN's, and its conduction-band bottom 0.21 eV above r²SCAN's, whose gap is 2.72 eV with the supercell's settings. These values leave out spin–orbit coupling, which narrows the ground state's gap by 0.23 eV. Unless it is said below, a deep level stays put while those edges move, so its depth changes by that edge's shift.", "The formation energies and levels are from single points in our DFT code with r²SCAN, at the same k-point, on the structures that VASP relaxed: the perfect cell's and the defect's at charges of +3, +2 and +1. The elements' energies are our DFT code's too, as the chemical potentials are. The structures, the spins, the orbitals that decide which states count, the band masses and the relaxation that follows a capture are VASP's. So are r²SCAN's own gap and band edges above, and the energy by which the perfect crystal traps a carrier, which therefore compares only roughly with the energies here.", "The level (+3/+1) takes more than one electron at once (negative U), and there the charge +2 lies 0.41 eV higher. It isn't known whether the defect can turn negative.", "At a charge of +3, it has 6 O at 2.15 to 2.26 Å. At a charge of +1, it has 5 O at 2.21 to 2.32 Å, and one Bi atom has moved 1.4 Å away from it.", "These energies put the crystal 59 meV per atom above its competing phases of other formulas, so it is taken as level with them, which narrows the chemical potentials' range or fixes them. From its element at 0 K, whatever else that would form, it costs 1.42 eV less.", "At a charge of +2 the defect can capture an electron from the conduction-band bottom, which frees 1.83 eV. The atoms then move, by 14.0 amu^½ Å in mass-weighted distance, and give 1.07 eV to phonons, so the emission peaks at 0.77 eV. Of that relaxation, 0.23 eV is the correction for the cell's size, mostly for the ions' polarisation beyond it. The motion and its forces are only those within the cell. By the forces that set off that motion, the phonons' mean energy is 23 meV, and so the Huang–Rhys factor is 46. That makes the band 0.37 eV wide at half its height in the cold, and 0.57 eV at 300 K. The two states' parabolas cross 0.14 eV up, which is the classical barrier to capture without light. Any error in HSE06's gap passes into these energies. This capture is at the level (+2/+1), 1.55 eV above the valence-band top and 1.83 eV below the conduction-band bottom. That isn't among the levels above, since the state at a charge of +2 misses being stable by 0.41 eV where it comes nearest. In that state, with one unpaired electron and 62% of the atoms' spin on one Bi, it has 6 O at 2.12 to 2.33 Å, and one Bi atom has moved 0.9 Å away from it. Stiff modes rule the phonons' mean energy, and far softer ones the atoms' motion, so that Huang–Rhys factor can't be trusted. The electron is taken from its band's edge, though by this method it first traps itself in this crystal, by 0.18 eV, which would lower the zero-phonon line by as much. In our tests in GaN, this method's emission peaks were 0.15 to 0.9 eV too low.", "These further numbers aren't settled. With a calculated band mass of 1 free-electron masses, a hydrogen-like model would bind the electron at a charge of 0 by roughly 0.026 eV.", "No charge more negative than +1 was calculated. The defect may rearrange again to take more carriers, so which of those are stable isn't known.", "These numbers aren't settled, and are only for information. With the Fermi level at the valence-band top, the formation energy came out at 4.62 eV or less at a charge of 0. A bound isn't a run's energy, but that of the next charge with a weakly bound carrier added.", "O₂ is taken as no richer than at 1000 K and 1 bar, and all else is at 0 K. With the Fermi level less than 0.88 eV above the valence-band top its energy is below zero, so it would form until it had pushed the Fermi level back. No growth is in equilibrium with so unstable a crystal. Its own atoms' chemical potentials are on average 0.06 eV higher than those that are used, and one element's may be many times that, which would shift the formation energies, but not the levels.", "The remaining notes are on the crystal's structure and ground state.", "Without spin–orbit coupling, a wide gap in r²SCAN of an oxide of Bi is typically within about 10% of the measured edge of absorption."]}, "run_times": {"this_property": ["Our DFT code, r²SCAN single point, 5 runs: from 14 s (20 atoms, 54 k-points) to 37 s (60 atoms, 1 k-point) on 4 vCPUs (Intel Xeon), summing to 2.0 min.", "Our DFT code, HSE06 single point with band energies (20 atoms, 54 k-points, bands at 3 k-points): 2.9 min on 16 vCPUs (AMD EPYC).", "Our DFT code, r²SCAN single point with band energies (20 atoms, 81 k-points, bands at 4 k-points): 11 s on 4 vCPUs (Intel Xeon 6975P-C).", "Our DFT code, r²SCAN DFPT Γ-point phonons, permittivity and Born charges with their ground state (20 atoms, 54 k-points, further k-points of its own for the field's response): 74 s on 16 vCPUs (AMD EPYC).", "pydefect, finite-size charge corrections, 13 runs: 2 to 3 s each on 4 vCPUs (Intel Xeon), summing to 30 s.", "Its runs, timed or not, include those on the perfect crystal, and any on an element, but not those behind its hull of competing phases."]}}